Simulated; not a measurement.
{"formula": "Ba3In4Bi2", "space_group": "C2/m", "property": "electric field gradients and quadrupole couplings", "method": {"name": "r²SCAN+rVV10", "program": "dft", "known_error": "In our tests on 74 crystals, 83 quadrupole couplings of various elements lay typically 10% from the measured ones, and within 25% four times in five, though small ones can be far off."}, "notes": ["The gradients are for atoms at rest. Vzz is the tensor's principal value of largest size. A coupling is the size of eQVzz/h, for the isotope's tabulated quadrupole moment Q (Stone, IAEA, INDC(NDS)-0833, 2021, and for Bi arXiv:2503.19488). A site's number counts its element's sites in the structure's order. The gradients are calculated with harder PAW data than usual, which can change the gradients at elements other than Bi by about a tenth.", "Spin–orbit coupling is left out, which can move the gradients at and beside In and Bi. In our tests it moved some heavy elements' by next to nothing, and Bi's in Bi₂Se₃ by over half."], "caution": "Some of these results are doubtful; see the notes after them.", "values": {"sites": {"Ba1": {"Vzz_1e21_V_per_m2": 3.0, "asymmetry": 0.43, "isotope": "137Ba", "quadrupole_coupling_size_MHz": 17.1, "highest_NQR_line_MHz": 8.82}, "Ba2": {"Vzz_1e21_V_per_m2": 5.02, "asymmetry": 0.24, "isotope": "137Ba", "quadrupole_coupling_size_MHz": 28.6, "highest_NQR_line_MHz": 14.5}, "In1": {"Vzz_1e21_V_per_m2": -4.75, "asymmetry": 0.47, "isotope": "115In", "quadrupole_coupling_size_MHz": 88.7, "highest_NQR_line_MHz": 14.5}, "In2": {"Vzz_1e21_V_per_m2": -14.5, "asymmetry": 0.45, "isotope": "115In", "quadrupole_coupling_size_MHz": 270, "highest_NQR_line_MHz": 44.2}, "Bi": {"Vzz_1e21_V_per_m2": -67.4, "asymmetry": 0.16, "Vzz_axis": "at 87° to its shortest bond (to In)", "isotope": "209Bi", "quadrupole_coupling_size_MHz": 688, "highest_NQR_line_MHz": 114}}}, "structure": {"cell": {"a": 13.663, "b": 4.864, "c": 10.453, "beta": 114.77}, "sites": [["Ba", "2a", 0, 0, 0], ["Ba", "4i", 0.3058, 0, 0.3462], ["In", "4i", 0.0152, 0, 0.6538], ["In", "4i", 0.2434, 0, 0.9272], ["Bi", "4i", 0.4057, 0, 0.7147]], "relaxed_in": "r²SCAN+rVV10", "starting_structure": "a calculated one from the Alexandria database"}, "ground_state": {"method": "r²SCAN+rVV10", "program": "dft", "energy_above_hull_meV_per_atom": 83, "magnetic_order": "none"}, "notes_on_the_results": {"notes": ["By Löwdin's projections, Bi's p orbital along the axis of Vzz holds 1.39 electrons, and the two across it 1.08 each on average. These counts move charge from anions to cations, so they compare only between sites with like neighbours, and to about 0.03 electron. In our tests such counts followed large changes of a gradient, but not always those of about 10%.", "At Ba1, Ba2, In1 and In2, a coarser mesh of k-points may change the gradient by up to a quarter, or by 0.04 × 10²¹ V/m² where it is small."]}, "run_times": {"this_property": ["r²SCAN+rVV10 single point with electric field gradients, 2 runs (9 atoms, 800 eV cutoff): 58 s (735 k-points) and 2.6 min (1,470 k-points) on 16 vCPUs (AMD EPYC).", "r²SCAN+rVV10 single point (9 atoms, 288 k-points): 18 s on 16 vCPUs (AMD EPYC).", "Together these used 61 vCPU-minutes."]}}